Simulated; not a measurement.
{"formula": "TiRh5Al4", "space_group": "P4/mmm", "property": "electric field gradients and quadrupole couplings", "method": {"name": "r²SCAN", "program": "dft", "known_error": "In our tests on 74 crystals, 83 quadrupole couplings of various elements lay typically 10% from the measured ones, and within 25% four times in five, though small ones can be far off."}, "notes": ["The gradients are for atoms at rest. Vzz is the tensor's principal value of largest size. A coupling is the size of eQVzz/h, for the isotope's tabulated quadrupole moment Q (Stone, IAEA, INDC(NDS)-0833, 2021). A site's number counts its element's sites in the structure's order."], "caution": "Some of these results are doubtful; see the notes after them.", "values": {"sites": {"Ti": {"Vzz_1e21_V_per_m2": -0.74, "asymmetry": 0.0, "isotope": "49Ti", "quadrupole_coupling_size_MHz": 4.43, "highest_NQR_line_MHz": 0.95}, "Rh1": {"Vzz_1e21_V_per_m2": 1.37, "asymmetry": 0.0}, "Rh2": {"Vzz_1e21_V_per_m2": null}, "Rh3": {"Vzz_1e21_V_per_m2": 0.95, "asymmetry": 0.0}, "Al1": {"Vzz_1e21_V_per_m2": -0.47, "asymmetry": 0.0, "Vzz_axis": "along c", "isotope": "27Al", "quadrupole_coupling_size_MHz": 1.67, "highest_NQR_line_MHz": 0.5}, "Al2": {"Vzz_1e21_V_per_m2": 0.02}}}, "structure": {"cell": {"a": 2.938, "c": 15.675}, "sites": [["Ti", "1a", 0, 0, 0], ["Rh", "1d", 0.5, 0.5, 0.5], ["Rh", "2h", 0.5, 0.5, 0.1115], ["Rh", "2h", 0.5, 0.5, 0.3079], ["Al", "2g", 0, 0, 0.2081], ["Al", "2g", 0, 0, 0.403]], "relaxed_in": "r²SCAN", "starting_structure": "a calculated one from the Alexandria database"}, "ground_state": {"method": "r²SCAN", "program": "dft", "energy_above_hull_meV_per_atom": 33, "magnetic_order": "none"}, "notes_on_the_results": {"notes": ["In 10²¹ V/m², Vzz comes out as +0.27 (asymmetry 0.00) at Rh2. That isn't given as a value, since it changes much with the k-points.", "By Löwdin's projections, Al1's p orbital along the axis of Vzz holds 0.80 electrons, and the two across it 0.72 each on average; Al2's p orbital along the axis of Vzz holds 0.73 electrons, and the two across it 0.72 each on average. These counts move charge from anions to cations, so they compare only between sites with like neighbours, and to about 0.03 electron. In our tests an imbalance of under 0.2 electron followed the gradient poorly.", "At Ti, Rh1 and Rh3, a coarser mesh of k-points may change the gradient by up to a quarter, or by 0.04 × 10²¹ V/m² where it is small.", "At Al2 the asymmetry comes out as 0.00, with Vzz along c, and 27Al's coupling and highest NQR line as 0.059 and 0.018 MHz. Only Vzz is given as a value, and it shows only that the gradient is near zero, since in a metal so small a one may be mostly the k-mesh's noise."]}, "run_times": {"this_property": ["r²SCAN single point with electric field gradients (10 atoms, 3,136 k-points): 17 s on 16 vCPUs (AMD EPYC).", "r²SCAN single point with electric field gradients (10 atoms, 1,350 k-points): 27 s on 4 vCPUs (AMD EPYC).", "r²SCAN single point (10 atoms, 676 k-points): 20 s on 4 vCPUs (AMD EPYC).", "Together these used 7.7 vCPU-minutes."]}}